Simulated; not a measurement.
{"formula": "Bi2O2(C4O4)", "space_group": "C2/m", "property": "orbital make-up of the electronic states", "method": {"name": "r²SCAN+rVV10, with Löwdin's projections of the states", "program": "our DFT code", "known_error": "In our tests on 61 crystals, our DFT code and VASP agreed within 0.05 eV on a centre and 1 point on a share nine times in ten, but another choice of orbitals often changes a share by 10 to 60% of itself, and typically moves a centre by 0.1 eV, or by 0.3 for an early metal's d and 0.7 for a metal's p."}, "notes": ["Our DFT code projects the states on free atoms' orbitals, made orthogonal by Löwdin's method, and our own script averages over energy, so counts and shares are approximate.", "A shell's centre is the mean energy of the middle 80% of its filled states, over all its element's atoms, and its marks are the means around their 10% and 90% points. Its count includes its share of the bonds, so a formally empty shell has one too.", "Energies are from the valence-band top, and states are counted down to −12 eV, or −17 for Bi 6s. A shell may have gaps between its marks, so its centre is a mean and needn't be a level. Weight in a distant band can pull a mark far out, and the centre too.", "The shares of the highest filled and the lowest empty state are means over any states that are degenerate with them. Those within 0.3 eV can differ, since a flatter band nearby can outweigh that state.", "The rest of the states lies in shells that aren't named, such as most elements' outer s, or in no orbital, as between the atoms.", "These states are calculated without spin–orbit coupling, which would split Bi 6p.", "The remaining notes are on the crystal's structure and ground state.", "Without spin–orbit coupling, a wide gap in r²SCAN+rVV10 of an oxide of Bi is typically within about 10% of the measured edge of absorption."], "caution": "Some of these results are doubtful; see the notes after them.", "values": {"filled_shells": {"Bi 6s": {"electrons_per_atom": 1.7, "centre_eV": -8.75, "lower_mark_eV": -11.4, "upper_mark_eV": -2.2}, "Bi 6p": {"electrons_per_atom": 1.4, "centre_eV": -4.11, "lower_mark_eV": -8.2, "upper_mark_eV": -1.6}, "C 2p": {"electrons_per_atom": 2.2, "centre_eV": -6.75, "lower_mark_eV": -10.5, "upper_mark_eV": -2.0}, "O 2p": {"electrons_per_atom": 4.8, "centre_eV": -4.24, "lower_mark_eV": -8.7, "upper_mark_eV": -1.3}}, "shares_within_0.3_eV_of_the_valence_band_top_percent": {"O 2p": 68, "C 2p": 19, "Bi 6s": 7, "Bi 6p": 4, "the rest": 3}, "shares_within_0.3_eV_of_the_conduction_band_bottom_percent": {"C 2p": 62, "O 2p": 29, "Bi 6p": 4, "the rest": 4}, "shares_of_the_highest_filled_state_percent": {"O 2p": 69, "C 2p": 18, "Bi 6s": 8, "Bi 6p": 3, "the rest": 2}, "shares_of_the_lowest_empty_state_percent": {"C 2p": 67, "O 2p": 28, "Bi 6p": 1, "the rest": 4}}, "structure": {"cell": {"a": 9.633, "b": 7.889, "c": 4.295, "beta": 95.43}, "sites": [["Bi", "4i", 0.1463, 0, 0.2928], ["C", "8j", 0.0569, 0.4071, 0.1263], ["O", "4i", 0.0743, 0, 0.766], ["O", "8j", 0.1317, 0.305, 0.2895]], "relaxed_in": "r²SCAN+rVV10", "starting_structure": "a calculated one from the Open Quantum Materials Database"}, "ground_state": {"method": "r²SCAN+rVV10", "program": "our DFT code", "energy_above_hull_meV_per_atom": 274, "magnetic_order": "none"}, "notes_on_the_results": {"notes": ["What a shell has below the lowest energy that is counted, as in the 2s bands of N, O and F, is left out, so its count can be short. That limit may run through a band here, so the marks and centres of C 2p may depend on it."]}, "run_times": {"this_property": ["Our DFT code, r²SCAN+rVV10 single point with density of states (12 atoms, 96 k-points, 1,053-point k-mesh for the density of states): 15 s on 16 vCPUs (AMD EPYC)."]}}